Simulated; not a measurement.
{"formula": "Y2NCl3", "space_group": "Pbcn", "property": "refractive index and optical absorption", "method": {"name": "r²SCAN by independent particles, moved to HSE06's gap, without excitons, local fields, phonons or spin–orbit coupling", "program": "dft", "known_error": "In our tests on 54 crystals with direct gaps over 1.2 eV, it missed the refractive index measured below the gap by 3% on average, while Abbe numbers were about a quarter too high, and absorption near the edge was often only half the measured."}, "notes": ["The onsets rest on HSE06's gap, which is too narrow in such halides, and leave out excitons, which lower a real edge and so take back part of that error. In our tests on five, that gap lay from 1.5 eV under the measured edge of absorption to 0.3 above it.", "The remaining notes are on the crystal's structure and ground state.", "The gap of a halide in r²SCAN is typically 25 to 35% too narrow, by our tests."], "structure": {"cell": {"a": 12.832, "b": 6.686, "c": 6.115}, "sites": [["Y", "8d", 0.0915, 0.1706, 0.0086], ["N", "4c", 0, 0.9869, 0.25], ["Cl", "4c", 0, 0.4922, 0.25], ["Cl", "8d", 0.2236, 0.1345, 0.3865]], "relaxed_in": "r²SCAN", "starting_structure": "a calculated one from the Materials Cloud three-dimensional crystals database, as copied in the data set Massive Atomic Diversity"}, "values": {"refractive_index_at_long_wavelengths": 2.0, "electronic_permittivity": 3.99, "refractive_index_at_589_nm": 2.05, "refractive_index_at_589_nm_by_polarisation": {"along a": 2.03, "along b": 2.03, "along c": 2.08}, "birefringence_at_long_wavelengths": 0.048, "birefringence_at_589_nm": 0.055, "abbe_number": 29, "onset_of_direct_absorption_at_1_per_μm_eV": 4.98, "onset_above_band_gap_eV": 0.13, "onset_of_direct_absorption_at_10_per_μm_eV": 5.18, "direct_absorption_at_589_nm_per_μm": 0, "efficiency_of_an_ideal_solar_cell_0.5_μm_thick_by_direct_absorption_percent": 0.0}, "ground_state": {"method": "r²SCAN", "program": "dft", "energy_above_hull_meV_per_atom": 0, "magnetic_order": "none"}, "notes_on_the_results": {"notes": ["Every transition is moved up by 0.77 eV, which makes the least direct gap 4.86 eV, as in HSE06. That is also its band gap, to within 0.02 eV.", "The transition across r²SCAN's least direct gap, at Γ, is weak: its Kane energy 2|p|²/m is 0.38 eV, as a mean over polarisations (1.1 along a, 0.00 along b and 0.00 along c). The first transition at that point whose mean Kane energy is 1 eV or more lies 0.45 eV higher.", "Some polarisation reaches 1 per μm at 4.88 eV, and at 5.10 eV all of them do, a spread of 0.22 eV. By axis, it is first reached at 4.88 eV along a, 5.10 eV along b and 4.99 eV along c.", "Up to 12 eV, the mean ε₂, smoothed by 0.1 eV, has peaks of 4.7 at 5.8 eV and 5.7 at 8.8 eV."]}, "run_times": {"this_property": ["HSE06 single point with band energies (24 atoms, 12 k-points, bands at 7 k-points): 26 s on 16 vCPUs (AMD EPYC).", "r²SCAN single point with independent-particle optics (24 atoms, 36 k-points, 18-point k-mesh for the optics, 235 bands, k·p interpolation between the k-points): 2.0 min on 4 vCPUs (AMD EPYC).", "r²SCAN single point with independent-particle optics (24 atoms, 36 k-points, 1 k-point for the optics, 91 empty bands): 38 s on 4 vCPUs (AMD EPYC).", "Together these used 18 vCPU-minutes."]}}